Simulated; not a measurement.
{"material": "β-Al₁.₂₅Ga₀.₇₅O₃/β-Al₀.₂₅In₀.₂₅Ga₁.₅O₃ on β-Al₀.₂₅Ga₁.₇₅O₃(010)", "family": "junctions of β-Ga₂O₃'s alloys", "design": {"substrate": "beta-Al0.25Ga1.75O3", "face": "010", "first": "beta-Al1.25Ga0.75O3", "second": "beta-Al0.25In0.25Ga1.5O3"}, "junction": "β-Al₁.₂₅Ga₀.₇₅O₃/β-Al₀.₂₅In₀.₂₅Ga₁.₅O₃ on β-Al₀.₂₅Ga₁.₇₅O₃(010)", "structure": "β-gallia", "substrate": "β-Al₀.₂₅Ga₁.₇₅O₃", "face": "(010)", "method": {"program": "dft", "version": "0.2.0 for most permittivities and relaxations of superlattices", "settings": "PAW at 520 eV. Each layer is relaxed in r²SCAN as a strained bulk crystal. Its band edges are those of a dielectric-dependent hybrid, which is PBE0 with its share of exact exchange set once to the inverse of the layer's electronic permittivity in r²SCAN. r²SCAN adds the shifts from a finer k-mesh and from spin–orbit coupling. The potentials at the atoms of an r²SCAN superlattice line up the two layers, whose middles are held while the interfaces relax, and the barriers are the mean of its two interfaces'."}, "check_against_measurements": {"summary": "The barrier for electrons was compared with 10 measured junctions of β-(Al,Ga)₂O₃ on β-Ga₂O₃ (Bhuiyan et al., 2020, 2021 and 2023; Wakabayashi et al., 2018), each a valence offset from photoemission plus measured gaps, with up to 52% Al, which was rounded to eighths. Its mean error was 0.07 eV in a value and 0.12 eV in a change between two junctions, but nine of the ten come from one laboratory and are uncertain by 0.15 to 0.2 eV, and four are on (100), which isn't offered here since its calculated value depends by up to 0.2 eV on where the alloy's cell is cut. The barrier for holes, on which the type of alignment rests, failed its check, and the face's effect, alloys with In or more Al, other substrates and the gaps are unchecked.", "properties": {"barrier for electrons": {"bar": "met", "least_change_taken_as_resolved": "0.2 eV"}}, "failed": {"barrier for holes": "an error in a change of 0.133 eV, against a bar of 0.06 and 0.125 for predicting no change"}}, "warnings": "An alloy is one small ordered cell, the interfaces are undoped, and the atoms don't vibrate. Whether a layer could be grown, or would relax its strain, separate or take another structure, is untested.", "definitions": "The barrier for electrons is the second layer's conduction edge less the first's, and that for holes is the first's valence edge less the second's. Of the four methods, the last is the result, and the only one that the check against measurements speaks of. The substrate only sets the lattice in the plane. Strain is positive under tension, against a lattice that in an alloy is interpolated linearly between calculated ones.", "barriers_from_the_first_layer_into_the_second_eV": {"r²SCAN": {"electrons": -1.227, "holes": 0.233}, "HSE06": {"electrons": -1.194, "holes": 0.184}, "dielectric-dependent hybrid": {"electrons": -1.338, "holes": -0.072}, "that hybrid with spin–orbit coupling": {"electrons": -1.338, "holes": -0.071}}, "calculated_alignment": "between straddling and staggered, as one barrier is under 0.1 eV", "layers": [{"material": "β-Al₁.₂₅Ga₀.₇₅O₃", "is_an_ordered_model_of_an_alloy": true, "strains_along_the_cell_vectors_in_the_plane_percent": [1.67, 1.86], "principal_strains_in_the_plane_percent": [1.64, 1.94], "strain_along_the_growth_percent": -1.38, "mean_bonds_A": {"Al–O": 1.942, "Al–O in tetrahedra": 1.794, "Ga–O in tetrahedra": 1.849}, "electronic_permittivity_r2scan": 3.27, "share_of_exact_exchange": 0.306, "orbitals_of_the_edges_r2scan": {"valence": {"O 2p": 0.98, "Al 3p": 0.006, "Ga 4p": 0.006}, "conduction": {"O 2s": 0.297, "O 2p": 0.069, "Al 3s": 0.231, "Al 3p": 0.006, "Ga 4s": 0.377, "Ga 4p": 0.019}}, "gap_eV": {"r²SCAN": 3.981, "HSE06": 5.116, "dielectric-dependent hybrid": 6.448, "that hybrid with spin–orbit coupling": 6.448}, "structure_before_relaxing_A": {"symbols": ["O", "O", "O", "O", "O", "O", "O", "O", "O", "O", "O", "O", "Al", "Al", "Al", "Al", "Al", "Ga", "Ga", "Ga"], "cell": [[5.785, 0.0, 0.0], [-2.9179, 11.843862, 0.0], [0.0, 0.0, 2.926644]], "positions": [[0.154896, 1.954237, 0.0], [2.752158, 2.048988, 0.0], [0.039466, 5.874555, 0.0], [2.827633, 5.969306, 0.0], [0.114941, 9.794874, 0.0], [2.712203, 9.889625, 0.0], [4.286583, 0.047375, 1.463322], [1.573892, 3.872943, 1.463322], [4.171153, 3.967694, 1.463322], [-1.304054, 7.876168, 1.463322], [1.293208, 7.970919, 1.463322], [-1.419484, 11.796486, 1.463322], [2.976424, 4.026913, 0.0], [-0.109324, 7.816949, 0.0], [1.349626, 1.895018, 1.463322], [1.517474, 9.948844, 1.463322], [4.336464, 1.065948, 0.0], [-1.469364, 10.777914, 0.0], [-0.010414, 4.855983, 1.463322], [2.877514, 6.987878, 1.463322]]}, "structure_after_relaxing_A": {"symbols": ["O", "O", "O", "O", "O", "O", "O", "O", "O", "O", "O", "O", "Al", "Al", "Al", "Al", "Al", "Ga", "Ga", "Ga"], "cell": [[5.785, 0.0, 0.0], [-2.9179, 11.843862, 0.0], [0.0, 0.0, 2.917321]], "positions": [[0.160768, 1.87484, 0.0], [2.783615, 2.045661, 0.0], [0.048832, 5.939894, -0.0], [2.823678, 5.892311, 0.0], [0.127642, 9.784902, 0.0], [2.651423, 9.945365, -0.0], [4.286815, 0.067855, 1.45866], [1.577637, 3.812955, 1.45866], [4.13276, 3.981685, 1.45866], [-1.259807, 7.865062, 1.45866], [1.288203, 8.013937, 1.45866], [-1.404596, 11.851659, 1.45866], [2.948819, 4.004038, 0.0], [-0.064225, 7.817815, -0.0], [1.368285, 1.86803, 1.45866], [1.472939, 10.001293, 1.45866], [4.342061, 1.076042, -0.0], [-1.485521, 10.759652, 0.0], [-0.016827, 4.832728, 1.45866], [2.888495, 7.002894, 1.45866]]}}, {"material": "β-Al₀.₂₅In₀.₂₅Ga₁.₅O₃", "is_an_ordered_model_of_an_alloy": true, "strains_along_the_cell_vectors_in_the_plane_percent": [-0.91, -1.47], "principal_strains_in_the_plane_percent": [-1.81, -0.77], "strain_along_the_growth_percent": 0.75, "mean_bonds_A": {"In–O": 2.127, "Ga–O": 2.0, "Al–O": 1.946, "Ga–O in tetrahedra": 1.839}, "electronic_permittivity_r2scan": 3.69, "share_of_exact_exchange": 0.271, "orbitals_of_the_edges_r2scan": {"valence": {"O 2p": 0.985, "Ga 3d": 0.011}, "conduction": {"O 2s": 0.307, "O 2p": 0.038, "In 5s": 0.118, "Ga 4s": 0.487, "Ga 4p": 0.01, "Al 3s": 0.038}}, "gap_eV": {"r²SCAN": 2.987, "HSE06": 4.106, "dielectric-dependent hybrid": 5.038, "that hybrid with spin–orbit coupling": 5.039}, "structure_before_relaxing_A": {"symbols": ["O", "O", "O", "O", "O", "O", "O", "O", "O", "O", "O", "O", "In", "Ga", "Ga", "Al", "Ga", "Ga", "Ga", "Ga"], "cell": [[5.785, 0.0, 0.0], [-2.9179, 11.843862, 0.0], [0.0, 0.0, 3.094023]], "positions": [[0.154896, 1.954237, 0.0], [2.752158, 2.048988, 0.0], [0.039466, 5.874555, 0.0], [2.827633, 5.969306, 0.0], [0.114941, 9.794874, 0.0], [2.712203, 9.889625, 0.0], [4.286583, 0.047375, 1.547011], [1.573892, 3.872943, 1.547011], [4.171153, 3.967694, 1.547011], [-1.304054, 7.876168, 1.547011], [1.293208, 7.970919, 1.547011], [-1.419484, 11.796486, 1.547011], [2.976424, 4.026913, 0.0], [-0.109324, 7.816949, 0.0], [1.349626, 1.895018, 1.547011], [1.517474, 9.948844, 1.547011], [4.336464, 1.065948, 0.0], [-1.469364, 10.777914, 0.0], [-0.010414, 4.855983, 1.547011], [2.877514, 6.987878, 1.547011]]}, "structure_after_relaxing_A": {"symbols": ["O", "O", "O", "O", "O", "O", "O", "O", "O", "O", "O", "O", "In", "Ga", "Ga", "Al", "Ga", "Ga", "Ga", "Ga"], "cell": [[5.785, 0.0, 0.0], [-2.9179, 11.843862, 0.0], [0.0, 0.0, 3.093067]], "positions": [[0.105849, 1.81998, 0.0], [2.689978, 1.885743, 0.0], [0.091205, 5.96094, 0.0], [2.87409, 6.164161, 0.0], [0.152513, 9.838419, 0.0], [2.642311, 9.889131, 0.0], [4.281911, -0.0576, 1.546534], [1.48572, 3.80589, 1.546534], [4.348809, 3.938535, 1.546534], [-1.252983, 7.975357, 1.546534], [1.304293, 8.083851, 1.546534], [-1.468505, 11.703979, 1.546534], [2.980587, 4.041826, 0.0], [-0.069466, 7.885078, 0.0], [1.27373, 1.772054, 1.546534], [1.498665, 9.966135, 1.546534], [4.285158, 0.938966, 0.0], [-1.501737, 10.711446, 0.0], [0.04379, 4.955369, 1.546534], [2.90508, 7.159357, 1.546534]]}}], "superlattice": {"thicknesses_A": {"β-Al₀.₂₅In₀.₂₅Ga₁.₅O₃": 10.8, "β-Al₁.₂₅Ga₀.₇₅O₃": 10.2}, "atoms_held": [2, 5, 9, 12, 16, 19, 22, 25, 29, 32, 36, 39, 44, 47, 50, 53, 58, 61, 64, 67, 71, 74, 78, 81, 85, 88, 93, 96, 100, 103, 107, 110, 113, 116, 121, 124, 127, 130, 135, 138], "structure_before_relaxing_A": {"symbols": ["O", "O", "O", "O", "O", "O", "O", "O", "O", "O", "O", "O", "O", "O", "O", "O", "O", "O", "O", "O", "O", "O", "O", "O", "O", "O", "O", "O", "O", "O", "O", "O", "O", "O", "O", "O", "O", "O", "O", "O", "O", "O", "In", "In", "In", "In", "Ga", "Ga", "Ga", "Ga", "Ga", "Ga", "Al", "Al", "Al", "Al", "Ga", "Ga", "Ga", "Ga", "Ga", "Ga", "Ga", "Ga", "Ga", "Ga", "Ga", "Ga", "Ga", "Ga", "O", "O", "O", "O", "O", "O", "O", "O", "O", "O", "O", "O", "O", "O", "O", "O", "O", "O", "O", "O", "O", "O", "O", "O", "O", "O", "O", "O", "O", "O", "O", "O", "O", "O", "O", "O", "O", "O", "O", "O", "O", "O", "Al", "Al", "Al", "Al", "Al", "Al", "Al", "Al", "Al", "Al", "Al", "Al", "Al", "Al", "Al", "Al", "Al", "Ga", "Ga", "Ga", "Ga", "Ga", "Ga", "Ga", "Ga", "Ga", "Ga", "Ga"], "cell": [[5.785, 0.0, 0.0], [-2.9179, 11.843862, 0.0], [0.0, 0.0, 21.036358]], "positions": [[0.105849, 1.81998, -0.0], [0.105849, 1.81998, 3.093067], [0.105849, 1.81998, 6.186134], [0.105849, 1.81998, 9.279201], [2.689978, 1.885743, 3.093067], [2.689978, 1.885743, 6.186134], [2.689978, 1.885743, 9.279201], [0.091205, 5.96094, -0.0], [0.091205, 5.96094, 3.093067], [0.091205, 5.96094, 6.186134], [0.091205, 5.96094, 9.279201], [2.87409, 6.164161, 3.093067], [2.87409, 6.164161, 6.186134], [2.87409, 6.164161, 9.279201], [0.152513, 9.838419, -0.0], [0.152513, 9.838419, 3.093067], [0.152513, 9.838419, 6.186134], [0.152513, 9.838419, 9.279201], [2.642311, 9.889131, 3.093067], [2.642311, 9.889131, 6.186134], [2.642311, 9.889131, 9.279201], [1.364011, 11.786262, 1.546534], [1.364011, 11.786262, 4.639601], [1.364011, 11.786262, 7.732668], [1.48572, 3.80589, 1.546534], [1.48572, 3.80589, 4.639601], [1.48572, 3.80589, 7.732668], [1.48572, 3.80589, 10.825735], [4.348809, 3.938535, 1.546534], [4.348809, 3.938535, 4.639601], [4.348809, 3.938535, 7.732668], [-1.252983, 7.975357, 1.546534], [-1.252983, 7.975357, 4.639601], [-1.252983, 7.975357, 7.732668], [-1.252983, 7.975357, 10.825735], [1.304293, 8.083851, 1.546534], [1.304293, 8.083851, 4.639601], [1.304293, 8.083851, 7.732668], [-1.468505, 11.703979, 1.546534], [-1.468505, 11.703979, 4.639601], [-1.468505, 11.703979, 7.732668], [-1.468505, 11.703979, 10.825735], [2.980587, 4.041826, -0.0], [2.980587, 4.041826, 3.093067], [2.980587, 4.041826, 6.186134], [2.980587, 4.041826, 9.279201], [-0.069466, 7.885078, 3.093067], [-0.069466, 7.885078, 6.186134], [-0.069466, 7.885078, 9.279201], [1.27373, 1.772054, 1.546534], [1.27373, 1.772054, 4.639601], [1.27373, 1.772054, 7.732668], [1.498665, 9.966135, 1.546534], [1.498665, 9.966135, 4.639601], [1.498665, 9.966135, 7.732668], [1.498665, 9.966135, 10.825735], [4.285158, 0.938966, -0.0], [4.285158, 0.938966, 3.093067], [4.285158, 0.938966, 6.186134], [4.285158, 0.938966, 9.279201], [-1.501737, 10.711446, 3.093067], [-1.501737, 10.711446, 6.186134], [-1.501737, 10.711446, 9.279201], [0.04379, 4.955369, 1.546534], [0.04379, 4.955369, 4.639601], [0.04379, 4.955369, 7.732668], [2.90508, 7.159357, 1.546534], [2.90508, 7.159357, 4.639601], [2.90508, 7.159357, 7.732668], [2.90508, 7.159357, 10.825735], [0.160768, 1.87484, 12.284395], [0.160768, 1.87484, 15.201716], [0.160768, 1.87484, 18.119037], [2.783615, 2.045661, 12.284395], [2.783615, 2.045661, 15.201716], [2.783615, 2.045661, 18.119037], [2.783615, 2.045661, 0.0], [0.048832, 5.939894, 12.284395], [0.048832, 5.939894, 15.201716], [0.048832, 5.939894, 18.119037], [2.823678, 5.892311, 12.284395], [2.823678, 5.892311, 15.201716], [2.823678, 5.892311, 18.119037], [2.823678, 5.892311, 0.0], [0.127642, 9.784902, 12.284395], [0.127642, 9.784902, 15.201716], [0.127642, 9.784902, 18.119037], [2.651423, 9.945365, 12.284395], [2.651423, 9.945365, 15.201716], [2.651423, 9.945365, 18.119037], [2.651423, 9.945365, 0.0], [4.286815, 0.067855, 10.825734], [4.286815, 0.067855, 13.743055], [4.286815, 0.067855, 16.660376], [4.286815, 0.067855, 19.577697], [1.577637, 3.812955, 13.743055], [1.577637, 3.812955, 16.660376], [1.577637, 3.812955, 19.577697], [4.13276, 3.981685, 10.825734], [4.13276, 3.981685, 13.743055], [4.13276, 3.981685, 16.660376], [4.13276, 3.981685, 19.577697], [-1.259807, 7.865062, 13.743055], [-1.259807, 7.865062, 16.660376], [-1.259807, 7.865062, 19.577697], [1.288203, 8.013937, 10.825734], [1.288203, 8.013937, 13.743055], [1.288203, 8.013937, 16.660376], [1.288203, 8.013937, 19.577697], [1.513304, 0.007797, 13.743055], [1.513304, 0.007797, 16.660376], [1.513304, 0.007797, 19.577697], [2.948819, 4.004038, 12.284395], [2.948819, 4.004038, 15.201716], [2.948819, 4.004038, 18.119037], [-0.064225, 7.817815, 12.284395], [-0.064225, 7.817815, 15.201716], [-0.064225, 7.817815, 18.119037], [-0.064225, 7.817815, 0.0], [1.368285, 1.86803, 10.825734], [1.368285, 1.86803, 13.743055], [1.368285, 1.86803, 16.660376], [1.368285, 1.86803, 19.577697], [1.472939, 10.001293, 13.743055], [1.472939, 10.001293, 16.660376], [1.472939, 10.001293, 19.577697], [4.342061, 1.076042, 12.284395], [4.342061, 1.076042, 15.201716], [4.342061, 1.076042, 18.119037], [-1.485521, 10.759652, 12.284395], [-1.485521, 10.759652, 15.201716], [-1.485521, 10.759652, 18.119037], [-1.485521, 10.759652, 0.0], [-0.016827, 4.832728, 10.825734], [-0.016827, 4.832728, 13.743055], [-0.016827, 4.832728, 16.660376], [-0.016827, 4.832728, 19.577697], [2.888495, 7.002894, 13.743055], [2.888495, 7.002894, 16.660376], [2.888495, 7.002894, 19.577697]]}, "structure_after_relaxing_A": {"symbols": ["O", "O", "O", "O", "O", "O", "O", "O", "O", "O", "O", "O", "O", "O", "O", "O", "O", "O", "O", "O", "O", "O", "O", "O", "O", "O", "O", "O", "O", "O", "O", "O", "O", "O", "O", "O", "O", "O", "O", "O", "O", "O", "In", "In", "In", "In", "Ga", "Ga", "Ga", "Ga", "Ga", "Ga", "Al", "Al", "Al", "Al", "Ga", "Ga", "Ga", "Ga", "Ga", "Ga", "Ga", "Ga", "Ga", "Ga", "Ga", "Ga", "Ga", "Ga", "O", "O", "O", "O", "O", "O", "O", "O", "O", "O", "O", "O", "O", "O", "O", "O", "O", "O", "O", "O", "O", "O", "O", "O", "O", "O", "O", "O", "O", "O", "O", "O", "O", "O", "O", "O", "O", "O", "O", "O", "O", "O", "Al", "Al", "Al", "Al", "Al", "Al", "Al", "Al", "Al", "Al", "Al", "Al", "Al", "Al", "Al", "Al", "Al", "Ga", "Ga", "Ga", "Ga", "Ga", "Ga", "Ga", "Ga", "Ga", "Ga", "Ga"], "cell": [[5.785, 0.0, 0.0], [-2.9179, 11.843862, 0.0], [0.0, 0.0, 21.036358]], "positions": [[0.136169, 1.870429, -0.011381], [0.100088, 1.832489, 3.103042], [0.105849, 1.81998, 6.186134], [0.139495, 1.862251, 9.331134], [2.687139, 1.897697, 3.107217], [2.689978, 1.885743, 6.186134], [2.688231, 1.901856, 9.316733], [0.065207, 5.976744, 0.034663], [0.093723, 5.967428, 3.105314], [0.091205, 5.96094, 6.186134], [0.062877, 5.904622, 9.285167], [2.882496, 6.171666, 3.102317], [2.87409, 6.164161, 6.186134], [2.855171, 6.144994, 9.231942], [0.133413, 9.794222, 0.034569], [0.151641, 9.837189, 3.094222], [0.152513, 9.838419, 6.186134], [0.144406, 9.834069, 9.287171], [2.643238, 9.872298, 3.097305], [2.642311, 9.889131, 6.186134], [2.643255, 9.915494, 9.265583], [1.360818, 11.799582, 1.561171], [1.364011, 11.786262, 4.639601], [1.367838, 11.803612, 7.747471], [1.491453, 3.816226, 1.555877], [1.48572, 3.80589, 4.639601], [1.495526, 3.803328, 7.745669], [1.531513, 3.779072, 10.923886], [4.366414, 3.916771, 1.548442], [4.348809, 3.938535, 4.639601], [4.343636, 3.913496, 7.751023], [-1.220987, 7.960037, 1.510791], [-1.252983, 7.975357, 4.639601], [-1.24959, 7.971882, 7.737989], [-1.261098, 7.911799, 10.843062], [1.285902, 8.076533, 1.519472], [1.304293, 8.083851, 4.639601], [1.298497, 8.087418, 7.739431], [-1.465693, 11.7289, 1.587621], [-1.468505, 11.703979, 4.639601], [-1.465484, 11.725101, 7.717159], [-1.441732, 11.801939, 10.757554], [2.995156, 4.049833, -1.8e-05], [2.986062, 4.05107, 3.090505], [2.980587, 4.041826, 6.186134], [2.991319, 4.045242, 9.322288], [-0.073731, 7.883989, 3.087114], [-0.069466, 7.885078, 6.186134], [-0.080221, 7.851336, 9.293269], [1.271165, 1.798403, 1.560952], [1.27373, 1.772054, 4.639601], [1.271519, 1.793288, 7.742012], [1.483383, 9.968485, 1.567911], [1.498665, 9.966135, 4.639601], [1.494755, 9.97327, 7.732317], [1.483143, 9.983416, 10.780643], [4.310088, 0.982863, 0.035684], [4.279775, 0.954662, 3.105127], [4.285158, 0.938966, 6.186134], [4.309931, 0.974809, 9.288058], [-1.50628, 10.708951, 3.107325], [-1.501737, 10.711446, 6.186134], [-1.497536, 10.741012, 9.259346], [0.047517, 4.962704, 1.564069], [0.04379, 4.955369, 4.639601], [0.039999, 4.936524, 7.722082], [2.913689, 7.191728, 1.577057], [2.90508, 7.159357, 4.639601], [2.901609, 7.169386, 7.717949], [2.891606, 7.076701, 10.805537], [0.163525, 1.818076, 12.274141], [0.160768, 1.87484, 15.201716], [0.162515, 1.829062, 18.111089], [2.783034, 2.018542, 12.278052], [2.783615, 2.045661, 15.201716], [2.779215, 2.026028, 18.121732], [2.687255, 1.908275, 0.011013], [0.069917, 5.978748, 12.278433], [0.048832, 5.939894, 15.201716], [0.074916, 5.98378, 18.095897], [2.824439, 5.90942, 12.239036], [2.823678, 5.892311, 15.201716], [2.832552, 5.92483, 18.155076], [2.848995, 6.136727, 0.092461], [0.126374, 9.784762, 12.283654], [0.127642, 9.784902, 15.201716], [0.126812, 9.784564, 18.106323], [2.652735, 9.926901, 12.265689], [2.651423, 9.945365, 15.201716], [2.658425, 9.914141, 18.1217], [2.641153, 9.917149, 0.056669], [4.277827, -0.002944, 10.849424], [4.287526, 0.061847, 13.746862], [4.286815, 0.067855, 16.660376], [4.275388, -0.006008, 19.524299], [1.575693, 3.812, 13.74509], [1.577637, 3.812955, 16.660376], [1.529731, 3.795798, 19.45351], [4.23451, 3.961944, 10.991124], [4.133136, 3.99456, 13.766057], [4.13276, 3.981685, 16.660376], [4.251456, 3.970124, 19.390944], [-1.261866, 7.860618, 13.744913], [-1.259807, 7.865062, 16.660376], [-1.227798, 7.90663, 19.58725], [1.296324, 8.050537, 10.830259], [1.291041, 8.016135, 13.744318], [1.288203, 8.013937, 16.660376], [1.284255, 8.044891, 19.589028], [1.513073, -0.010148, 13.725875], [1.513304, 0.007797, 16.660376], [1.479317, -0.039175, 19.615667], [2.945244, 3.993631, 12.327258], [2.948819, 4.004038, 15.201716], [2.944886, 4.008967, 18.074476], [-0.058562, 7.847495, 12.292869], [-0.064225, 7.817815, 15.201716], [-0.058533, 7.844819, 18.10774], [-0.049155, 7.869765, 0.02639], [1.339247, 1.813939, 10.804954], [1.364656, 1.845971, 13.734165], [1.368285, 1.86803, 16.660376], [1.342829, 1.820224, 19.565997], [1.476544, 10.003029, 13.735731], [1.472939, 10.001293, 16.660376], [1.477288, 9.980472, 19.594164], [4.336737, 1.051169, 12.276058], [4.342061, 1.076042, 15.201716], [4.33581, 1.066146, 18.115372], [-1.488497, 10.747821, 12.252117], [-1.485521, 10.759652, 15.201716], [-1.489196, 10.75342, 18.125105], [-1.492868, 10.725334, 0.060653], [0.019549, 4.871424, 10.822665], [-0.017181, 4.849477, 13.729164], [-0.016827, 4.832728, 16.660376], [0.025493, 4.900653, 19.5616], [2.88714, 6.997433, 13.728838], [2.888495, 7.002894, 16.660376], [2.907338, 7.10074, 19.579774]]}}, "run_times": ["r²SCAN relaxation of a strained layer in the DFT code, 2 runs (20 atoms): 42 to 72 s each on 16 vCPUs (Intel Xeon).", "r²SCAN bands and permittivity of a strained layer in the DFT code, 2 runs (20 atoms): 103 to 204 s each on 16 vCPUs (AMD EPYC, Intel Xeon).", "r²SCAN, HSE06, dielectric-dependent hybrid and spin–orbit levels of a strained layer in the DFT code, 2 runs (20 atoms): 73 to 111 s each on 16 vCPUs (AMD EPYC, Intel Xeon).", "r²SCAN relaxation of the superlattice (140 atoms): 97 s on 16 vCPUs (AMD EPYC)."]}